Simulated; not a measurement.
{"step": "SiCl2N(CH3)2* → SiClN(CH3)2* + Cl*", "face": "TaSi₂(10-12)", "about": "Part of a network of reactions for the thermal atomic layer deposition of TaSi2 on itself. The slab was cut from the crystal at rev-vdW-DF2's lattice (a = 4.800, c = 6.586 Å), and is 7.6 Å thick, with its lowest 52% of atoms held and Si outermost. In rev-vdW-DF2 it had the lowest surface energy of 24 endings of 6 low-index faces that aren't polar, each in its smallest cell, at chemical potentials midway between those of the film's equilibria with its two neighbouring solids. In rev-vdW-DF2's tests of this slab with Cl, CO and an adatom, a finer k-mesh than the energies' moved an energy of adsorption by up to 0.009 eV (0.6%), a wider cell (where the site was the same) by 0.01 eV (0.7%), and more held layers by 0.06 eV (3.8%), where the percentages are of those energies' mean size.", "method": "Plane-wave PAW DFT in our DFT code. rev-vdW-DF2 made the structures and vibrations, from starts that learned potentials proposed, and r²SCAN+rVV10, optB88-vdW and RPBE are single points on those structures. optB88-vdW is close kin to rev-vdW-DF2, so their agreement shows little, and RPBE has no dispersion, so it binds large fragments too weakly. A star marks what is adsorbed. Each fragment is alone in its cell on a clean face, where a film that grows is crowded and rough. Energies are electronic, with no zero-point energy unless they say so. The slab is Ta27Si60, with its lowest 45 atoms held, in a cell of 1.53 nm² by 25 Å, with a dipole correction. Its k-mesh is 2×2 shifted for structures and 3×3 shifted for energies, which are extrapolated from a Gaussian smearing of 0.2 eV. Each energy had a search for lower electronic states. rev-vdW-DF2's also tested for a magnet, and the other methods have spin only where it found one. Wavenumbers are with the slab held still, so by the reduced mass the stretch of a bond to one of its atoms is too low, by up to about half where that atom is much the lighter. Reactants and products are each at their lowest found, and apart, from runs that aren't among those timed here. Atoms count as bonded within 1.22 times the sum of their covalent radii plus 0.1 Å, and hollows of different stacking aren't told apart.", "search": "The learned potential PET-MAD began 18 scans and 40 guesses with the bonds half made, and refined the lowest, which it also tried at 24 other places. Another learned potential climbed from 32 copies of the lowest tops. A second search began from a low pose of SiCl2N(CH3)2* that DFT had relaxed, and DFT also tried pulling that apart. DFT tried 3 of the lowest paths, and a lower one may exist. Moves between sites and conformers are taken to be faster than the step. One calculator jumped between all these structures, which is the likely cause of any warning on its trajectory's energy.", "known_errors": ["Against 15 barriers of small molecules on Ru, Rh, Ir and NiAl, derived from measurements (three are those of functionals that match molecular beams, one of them RPBE), the mean absolute error was 0.41 eV (46% of the mean size) in rev-vdW-DF2, 0.50 (55%) in r²SCAN+rVV10, 0.35 (39%) in optB88-vdW and 0.16 (18%) in RPBE. On average rev-vdW-DF2 put the 7 from the gas 0.56 eV (77%) too low, the 5 splittings on the surface 0.29 eV (31%) too low and the 3 recombinations 0.28 eV (22%) too high. In rev-vdW-DF2, 29 differences between them of over 0.2 eV (0.87 on average) were 58% off, and 86% had the right sign. So rev-vdW-DF2 missed our pass mark (0.2 eV and 25%, with differences under 50% off and 85% right in sign). RPBE met it. Trends between faces are barely tested. No measured case had a halogen, a precursor or a large ligand, or was on Mo or a silicide.", "A random 162 steps were searched again on PET-MAD alone, about three times as hard and from another seed. In rev-vdW-DF2 its top was over 0.1 eV lower (about 14% of a typical barrier) in 24, and that much higher in 11. Only 10 of the lower ones were converged saddles that lead to the products, and those were at most 0.5 eV lower.", "As a test of the program alone, VASP made r²SCAN+rVV10 single points on the same structures for 1099 steps of smaller fragments without spin. Its barriers differed from our DFT code's by a mean 0.004 eV (0.6% of their mean size), and by at most 0.03."], "outcome": "The top is a saddle that was converged on DFT's forces, with a negative curvature along its mode. DFT relaxations from its two sides gave the structures before and after it. Those could stop at 0.05 eV/Å, so either may be a shelf and no true minimum.", "top_above_the_reactants_eV": {"rev-vdW-DF2": 0.66, "r²SCAN+rVV10": 0.74, "optB88-vdW": 0.71, "RPBE": 0.8, "range": "0.14 eV, 19% of their mean size (0.08 eV without RPBE)"}, "reaction_energy_eV": {"rev-vdW-DF2": -0.22, "r²SCAN+rVV10": -0.24, "optB88-vdW": -0.09, "RPBE": -0.01, "range": "0.23 eV, 164% of their mean size (0.15 eV without RPBE)", "signs": "too near zero to tell"}, "rates": {"about": "By transition-state theory, at kT/h over the highest in free energy of the top and the two sides, with no tunnelling, diffusion or count of equivalent paths. Where two fragments meet, a constant is per site, and is to be multiplied by both coverages. The adsorbate's atoms vibrate harmonically on a rigid slab, with imaginary modes and those under 50 cm⁻¹ raised to that, which understates the entropy of what is loosely bound.", "°C": [200, 300, 400], "forward": {"rev-vdW-DF2_zero_point_change_to_the_top_eV": -0.03, "rev-vdW-DF2_prefactor_over_the_top_at_300_°C_per_s": "6.8e+12", "log10_rate_constant_per_s": {"rev-vdW-DF2": [6.1, 7.3, 8.2], "r²SCAN+rVV10": [5.2, 6.6, 7.6], "optB88-vdW": [5.5, 6.9, 7.8], "RPBE": [4.7, 6.1, 7.2], "range": [1.4, 1.2, 1.0], "range_without_RPBE": [0.9, 0.7, 0.6]}}, "backward": {"rev-vdW-DF2_zero_point_change_to_the_top_eV": -0.02, "rev-vdW-DF2_prefactor_over_the_top_at_300_°C_per_s": "8.3e+12", "log10_rate_constant_per_s": {"rev-vdW-DF2": [3.7, 5.3, 6.5], "r²SCAN+rVV10": [2.6, 4.5, 5.7], "optB88-vdW": [4.5, 6.0, 7.0], "RPBE": [4.5, 6.0, 7.0], "range": [1.9, 1.5, 1.3], "range_without_RPBE": [1.9, 1.5, 1.3]}}}, "in_rev-vdW-DF2": {"apart": {"SiCl2N(CH3)2*": "N to 1 Si; Si to 1 Si and 1 Ta", "SiClN(CH3)2*": "N to 1 Si; Si to 1 Si and 2 Ta", "Cl*": "Cl to 1 Si and 1 Ta"}, "along_the_path": {"before": {"eV_against_the_top_on_the_structures_mesh": -0.1, "parting_Si10–Cl12_Å": 2.25, "bonded": "N to 1 Si; Si to 1 Si and 1 Ta; Cl to 1 Ta"}, "top": {"eV_against_the_top_on_the_structures_mesh": 0.0, "parting_Si10–Cl12_Å": 2.69, "bonded": "N to 1 Si; Si to 1 Si and 1 Ta; Cl to 1 Si and 1 Ta"}, "after": {"eV_against_the_top_on_the_structures_mesh": -0.49, "parting_Si10–Cl12_Å": 4.31, "bonded": "N to 1 Si; Si to 2 Si and 1 Ta; Cl to 1 Si and 1 Ta"}}, "at_the_top": {"bonds_to_the_slab_Å": {"N5–Si(s)": [2.01], "Si10–Ta(s)": [2.5], "Si10–Si(s)": [2.65], "Cl12–Si(s)": [2.38], "Cl12–Ta(s)": [2.69]}, "own_bonds_Å": {"C1–N5": 1.49, "N5–C6": 1.49, "N5–Si10": 1.89, "Si10–Cl11": 2.09, "Si10–Cl12": 2.69}, "bader_charge_e": -0.88, "bader_charges_e": {"C1": 0.27, "N5": -1.49, "C6": 0.28, "Si10": 1.26, "Cl11": -0.73, "Cl12": -0.65}, "work_function_eV": {"clean": 4.94, "with_it": 4.31}, "d_band_centre_of_the_bonded_atoms_when_clean_eV": 0.62, "largest_move_of_a_slab_atom_Å": 0.22, "wavenumbers_cm-1": "99i 47 72 91 118 144 151 170 191 201 209 232 270 313 384 440 521 535 873 996 1068 1089 1138 1197 1379 1406 1421 1421 1443 1448 2923 2938 3003 3006 3010 3044", "structure_Å": "C1 0.00 0.00 2.55; H2 -0.38 0.04 3.58; H3 -0.47 0.80 1.96; H4 1.09 0.16 2.54; N5 -0.30 -1.33 1.95; C6 0.30 -2.36 2.84; H7 -0.26 -2.42 3.78; H8 1.34 -2.08 3.04; H9 0.30 -3.34 2.34; Si10 -2.07 -1.43 1.30; Cl11 -3.19 -1.02 3.02; Cl12 -2.04 -4.10 1.61; Si(s) 0.26 -1.61 0.04; Ta(s) -2.15 -1.10 -1.17; Ta(s) -0.77 -3.97 -0.76; Si(s) -3.13 -5.25 -0.16"}}, "run_times": ["a search for a fragment's poses with the learned potential PET-MAD (99 atoms): 784 s on 16 vCPUs (Intel Xeon).", "a search for a step's saddles with the learned potential PET-MAD, 2 runs (99 atoms): 925 to 1,140 s each on 16 vCPUs (AMD EPYC, Intel Xeon).", "rev-vdW-DF2 search for a saddle and its ends in our DFT code, with the learned potential PET-MAD choosing the steps, 3 runs (99 atoms): 1,250 to 2,510 s each on 16 vCPUs (AMD EPYC, Intel Xeon).", "rev-vdW-DF2 relaxation of a slab in our DFT code (87 atoms): 36 s on 16 vCPUs (AMD EPYC).", "rev-vdW-DF2 single point on a slab in our DFT code, with a search for lower electronic states, 3 runs (87 to 99 atoms): 24 to 427 s each on 16 vCPUs (AMD EPYC, Intel Xeon).", "r²SCAN+rVV10 single point on a slab in our DFT code, with a search for lower electronic states, 2 runs (87 to 99 atoms): 135 to 307 s each on 16 vCPUs (AMD EPYC).", "optB88-vdW single point on a slab in our DFT code, with a search for lower electronic states, 2 runs (87 to 99 atoms): 43 to 80 s each on 16 vCPUs (AMD EPYC).", "RPBE single point on a slab in our DFT code, with a search for lower electronic states, 2 runs (87 to 99 atoms): 48 to 65 s each on 16 vCPUs (AMD EPYC).", "searches for saddles and their ends with a learned potential, and not DFT (99 atoms): 19 s on one shared H100.", "rev-vdW-DF2 force constants of an adsorbate by finite differences in our DFT code, 2 runs (99 atoms): 740 to 756 s each on 16 vCPUs (AMD EPYC)."]}